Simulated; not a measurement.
{"property": "formation energy and charge levels of a defect in a 2D semiconductor or insulator", "host": "monolayer PdS₂ (pentagonal)", "formula": "PdS2", "defect": "an adatom of Hf", "symbol": "Hf_ad", "series": ["Adatoms on monolayer PdS₂, with what is put in changing", "Monolayers with Hf as an adatom, with the host changing"], "method": "Plane-wave PAW DFT in our DFT code, on a free-standing monolayer that repeats only in its plane, with no symmetry and no vibrations. r²SCAN+rVV10 made 114 rough relaxations in a cell of 48 sites at one k-point, from different sites, remade bonds, random moves and net spins, and from the lowest neutral shapes among 120 relaxations in a learned potential. The search had no starts from the learned potential PET-MAD. In 3,051 other cases its starts gave a neutral form over 0.1 eV (4% of a typical gap) below the other first starts' in 1.0%, and such a form of another defect in 2.4%. That test covered only neutral states. r²SCAN+rVV10 relaxed the lowest few at each charge in the main cell of 72 sites at Γ, and HSE06, which has no dispersion here, relaxed the lowest few of those, and each charge's shape at the next. r²SCAN+rVV10 also tried HSE06's lowest. rev-vdW-DF2 relaxed only r²SCAN+rVV10's lowest, or failing that HSE06's. Each of these three functionals has its own lattice, which is held. Forces were brought under 0.025 eV/Å. The charges from −2 to +2 were tried. The screened hybrid is a single point on HSE06's structure. It is r²SCAN with a share of exact exchange that follows the sheet's calculated screening, from 7% at short range to 100% at long range. Spin–orbit coupling is only in the values that name it, which are single points with any moment along the normal. Each listed charge's lowest state in the main cell was tested by our DFT code's search for lower electronic states. A charged cell is corrected to a lone defect by our own form of the dielectric-slab correction (after Komsa and others, Phys. Rev. X 4, 031044), with r²SCAN+rVV10's static polarisabilities and the far atoms' potentials.", "lab_check_and_known_error": "This kind missed its lab check for levels, sites and ionisation energies, and passed it for the type of doping. The levels were measured by tunnelling in Mo and W dichalcogenides on substrates, while these sheets are free, and are themselves uncertain by 0.1 to 0.35 eV. With spin–orbit shifts added, HSE06's one-electron levels missed 21 measured depths by 0.30 eV on average (14% of the gap, against a mark of 10%), mostly by being shallower, and ordered 87% of clearly different pairs rightly. Its charge transition levels missed 12 by 0.29 eV (15%), the screened hybrid's by 0.27 (14%), and both ordered only 55% rightly. HSE06 had the measured type of doping in 24 of 26 cases, and the site, shape or spin in 10 of 14, some of them measured on thicker crystals, and two hosts' ionisation energies missed by 3% on average. Before doubtful measurements were set aside those were 25 of 29, 10 of 15 and, for three hosts, 6%. No formation energy was checked against a measurement. In r²SCAN+rVV10, and mostly in Mo and W dichalcogenides, a cell about twice as large moved formation energies and levels by 0.02 eV on average (under 1% of the mean energy or gap), though a shallow carrier's can move by 0.2. In that functional VASP repeated 49 formation energies to 0.02 eV on average (0.7% of their mean size), and 99 levels to under 0.01 eV (0.3% of the gap). In 59 cases from across this kind, a search with three times the starts found an HSE06 state that was over 0.1 eV lower (4% of a typical gap) at 10 of 195 charges, by up to 0.85 eV, though at none in a Mo or W dichalcogenide.", "definitions": "A defect counts as named while its guests stay near their sites and no other atom leaves its own by most of a bond. Other defects of the same atoms, such as swaps, weren't searched in full. Charge transition levels are thermodynamic, between the lowest shapes and spins found at each charge, and include the weakly screened energy of charging a sheet in vacuum. Of the band gaps, only the screened hybrid's and G₀W₀'s have that energy too, so a level just beyond another method's edge (a negative depth) can be inside a free sheet's gap. The screened hybrid's depths can be a few tenths of an eV too large, as its gap is mostly wider than G₀W₀'s and lacks spin–orbit coupling. A substrate or a dielectric would narrow the gap, and make donors and acceptors shallower. A carrier spreads over the cell if its mean weight on the outer half of the atoms is over 60% of that on all. A charge that is only such a carrier isn't counted, and a method that doesn't hold a charge has no value for its levels. A defect that is positive at mid-gap acts as a donor, and one that is negative as an acceptor, while a neutral one may still be a deep trap. There two charges are given where a level lies within 0.1 eV, and a neutral defect's spread carrier counts as given up. The screening length is 2π times the in-plane polarisability. One-electron levels are Kohn–Sham eigenvalues above that method's valence band, aligned by the far atoms with no charge correction. They're among the ten bands on either side of the last filled one, less those that spread over the cell. Without spin or spin–orbit coupling each holds two electrons. HSE06's solid reservoirs have r²SCAN+rVV10's cells, which are scaled to its own minimum unless they hold layers, chains or molecules. In a limit that is rich in one of the host's elements, the monolayer sets the other's, and no further compound is considered. A method in which the monolayer is unstable against its elements has no such limits. Heights count from the bent sheet, and nearest atoms are in Å from the defect's middle, with z along the normal. Moments are Hirshfeld's. A small v is a vacancy.", "notes": ["HSE06 suits metals poorly, so its formation energies that rest on metallic Pd are less sure, though the levels don't rest on that. In HSE06, r²SCAN+rVV10 and rev-vdW-DF2 that metal has a cohesion of about 3.0, 4.4 and 4.0 eV an atom.", "Hf_ad(+1) is counted, in r²SCAN+rVV10 and the runs that start from it, with another shape. There: One Pd lies 1.26 Å along the normal and 0.29 Å sideways from a site of Pd, with 3 S at 2.34, 2.37 and 2.45 Å and 1 Hf at 2.59 Å. From it, that site's other neighbours are 1 S at 3.54 Å. One Hf lies 0.59 Å from the sheet's middle plane, in a hollow, with 4 S at 2.35, 2.39, 2.58 and 2.84 Å and 3 Pd at 2.59, 2.85 and 3.18 Å. Of the host's atoms, these have drawn apart: S–S from 2.10 to 3.61 Å. The sheet bends by 0.8 Å across the cell.", "Hf_ad(+1) bends or strains the whole cell, so its energy depends on the cell's size.", "Hf_ad(-1) bends or strains the whole cell, so its energy depends on the cell's size.", "In HSE06 the level to the charge +2 lies well inside the valence band, and isn't listed.", "In HSE06 the level to the charge -2 lies well inside the conduction band, and isn't listed.", "In the screened hybrid the charge +1 is stable over less than 0.15 eV, which is within the method's error."], "host_values": {"lattice_constants_Å": {"HSE06": [5.427, 5.524], "r²SCAN+rVV10": [5.407, 5.526], "rev-vdW-DF2": [5.435, 5.551]}, "bonds_in_HSE06_Å": {"S–S": [2.08], "Pd–S": [2.31, 2.32]}, "band_gap_eV": {"HSE06": 2.19, "screened hybrid": 2.76, "r²SCAN+rVV10": 1.44, "rev-vdW-DF2": 1.3, "r²SCAN+rVV10 with spin–orbit coupling": 1.41, "G₀W₀ from r²SCAN, on HSE06's structure": 2.49}, "valence_band_from_the_vacuum_eV": {"HSE06": -6.2, "screened hybrid": -6.53, "r²SCAN+rVV10": -5.75, "rev-vdW-DF2": -5.78, "r²SCAN+rVV10 with spin–orbit coupling": -5.75}, "static_screening_length_in_r²SCAN+rVV10_Å": 24.8, "formation_energy_eV_per_formula_unit": {"HSE06": -1.29, "r²SCAN+rVV10": -0.65, "rev-vdW-DF2": -0.58}}, "states": [{"charge": 1, "method": "HSE06", "net_spin_μB": 1, "structure": "One S lies 1.07 Å outwards and 0.66 Å sideways from a site of S, with 2 Pd at 2.30 and 2.38 Å and 1 Hf at 2.41 Å. From it, that site's other neighbours are 1 S at 3.41 Å. One S lies 1.49 Å outwards and 0.88 Å sideways from a site of S, with 1 Hf at 2.31 Å and 1 Pd at 2.34 Å. From it, that site's other neighbours are 1 S at 3.80 Å. One Pd lies 0.44 Å from the sheet's middle plane, in a hollow, with 3 S at 2.27 and 2.30 (×2) Å, 1 Hf at 2.79 Å and 1 Pd at 2.81 Å. One Hf lies 0.16 Å inwards and 0.64 Å sideways from a site of S, with 4 S at 2.31, 2.41 (×2) and 2.68 Å and 3 Pd at 2.79, 3.00 and 3.13 Å. A site of Pd is empty, and around it S–S is 3.53 Å, against 3.18 Å in the perfect sheet. The sheet bends by 0.6 Å across the cell.", "largest_moments_μB": ["S 0.26", "S 0.20", "S 0.09", "Pd 0.07", "Pd 0.05"], "Bader_charges_e": ["S -0.64", "S -0.69", "Pd +0.20", "Hf +2.08"], "charge_correction_eV": 0.66, "nearest_atoms": ["S 0.26 1.28 1.72", "S 1.84 -1.92 2.44", "Pd -1.55 0.70 0.42", "Hf 0.76 -0.84 0.70", "S -1.20 -2.62 0.23", "S -1.61 2.61 -0.81", "S 2.46 -0.06 -0.82", "S -3.27 -0.01 -0.96", "Pd 1.86 -3.63 0.85", "Pd 1.89 2.02 0.15", "Pd -3.83 2.16 -0.32", "S 3.84 -2.85 -0.08", "S 1.22 4.17 0.72", "S -4.25 -1.13 0.50", "S -0.34 -4.17 1.37", "Pd -0.95 4.72 0.01", "Pd 4.54 -0.69 0.08"], "next_states_found": [{"higher_by_eV": {"HSE06": 0.09}, "net_spin_μB": 1, "structure": "One Pd lies 1.30 Å along the normal and 0.31 Å sideways from a site of Pd, with 3 S at 2.35, 2.37 and 2.45 Å and 1 Hf at 2.62 Å. From it, that site's other neighbours are 1 S at 3.56 Å. One Hf lies 0.59 Å from the sheet's middle plane, in a hollow, with 4 S at 2.34, 2.39, 2.58 and 2.87 Å and 3 Pd at 2.62, 2.88 and 3.20 Å. Of the host's atoms, these have drawn apart: S–S from 2.08 to 3.59 Å. The sheet bends by 0.8 Å across the cell."}, {"higher_by_eV": {"HSE06": 0.27}, "net_spin_μB": 1, "structure": "One S lies 1.13 Å outwards and 0.58 Å sideways from a site of S, with 1 Hf at 2.33 Å and 2 Pd at 2.38 Å. From it, that site's other neighbours are 1 S at 3.78 Å. One Hf lies 0.66 Å beyond the sheet's outer plane of atoms, in line with a site of S on the sheet's far side along the normal, with 4 S at 2.33, 2.35, 2.38 and 3.27 Å and 4 Pd at 2.75, 2.81, 3.10 and 3.72 Å. Of the host's atoms, these have drawn apart: S–S from 2.08 to 3.04 Å. The sheet bends by 0.7 Å across the cell."}]}, {"charge": 0, "method": "HSE06", "net_spin_μB": 0, "structure": "One S lies 1.07 Å outwards and 0.66 Å sideways from a site of S, with 2 Pd at 2.30 and 2.38 Å and 1 Hf at 2.42 Å. From it, that site's other neighbours are 1 S at 3.41 Å. One S lies 1.53 Å outwards and 0.89 Å sideways from a site of S, with 1 Hf at 2.30 Å and 1 Pd at 2.35 Å. From it, that site's other neighbours are 1 S at 3.81 Å. One Pd lies 0.43 Å from the sheet's middle plane, in a hollow, with 3 S at 2.27 and 2.30 (×2) Å, 1 Hf at 2.81 Å and 1 Pd at 2.81 Å. One Hf lies 0.14 Å inwards and 0.61 Å sideways from a site of S, with 4 S at 2.30, 2.42 (×2) and 2.69 Å and 3 Pd at 2.81, 2.96 and 3.14 Å. A site of Pd is empty, and around it S–S is 3.54 Å, against 3.18 Å in the perfect sheet. The sheet bends by 0.5 Å across the cell.", "Bader_charges_e": ["S -0.65", "S -0.75", "Pd +0.20", "Hf +2.08"], "nearest_atoms": ["S 0.25 1.28 1.75", "S 1.84 -1.92 2.48", "Pd -1.55 0.70 0.44", "Hf 0.77 -0.86 0.74", "S -1.20 -2.62 0.24", "S -1.61 2.62 -0.77", "S 2.46 -0.05 -0.79", "S -3.28 0.00 -0.92", "Pd 1.90 -3.59 0.83", "Pd 1.89 2.02 0.19", "Pd -3.84 2.17 -0.27", "S 1.22 4.17 0.75", "S 3.86 -2.88 -0.20", "S -4.25 -1.12 0.53", "S -0.31 -4.17 1.35", "Pd -0.95 4.73 0.03", "Pd 4.52 -0.70 0.13"], "next_states_found": [{"higher_by_eV": {"HSE06": 1.13}, "net_spin_μB": 0, "structure": "One Pd lies 1.42 Å along the normal and 0.38 Å sideways from a site of Pd, with 3 S at 2.35, 2.46 and 2.49 Å and 1 Hf at 2.45 Å. From it, that site's other neighbours are 1 S at 3.78 Å. One S lies 1.25 Å outwards and 0.14 Å sideways from a site of S, with 1 Hf at 2.35 Å and 2 Pd at 2.43 and 2.49 Å. From it, that site's other neighbours are 1 S at 3.58 Å. One Hf lies 0.28 Å along the normal and 1.36 Å sideways from a site of Pd, with 4 S at 2.35, 2.46, 2.62 and 2.94 Å and 3 Pd at 2.45, 2.95 and 3.24 Å. Those two sites are 2.31 Å apart. The sheet bends by 0.8 Å across the cell."}]}, {"charge": -1, "method": "HSE06", "net_spin_μB": 1, "structure": "One S lies 1.20 Å outwards and 0.68 Å sideways from a site of S, with 2 Pd at 2.31 and 2.37 Å and 1 Hf at 2.41 Å. From it, that site's other neighbours are 1 S at 3.67 Å. One S lies 1.59 Å outwards and 0.85 Å sideways from a site of S, with 1 Hf at 2.32 Å and 1 Pd at 2.35 Å. From it, that site's other neighbours are 1 S at 3.82 Å. One Pd lies 0.17 Å inwards and 1.27 Å sideways from a site of S, with 3 S at 2.31 (×2) and 2.38 Å, 1 Hf at 2.73 Å and 1 Pd at 2.81 Å. One Hf lies 0.70 Å sideways from a site of S, with 4 S at 2.32, 2.41, 2.43 and 2.68 Å and 3 Pd at 2.73, 3.02 and 3.19 Å. A site of Pd is empty, and around it S–S is 3.51 Å, against 3.18 Å in the perfect sheet. The sheet bends by 0.7 Å across the cell.", "largest_moments_μB": ["Pd 0.40", "S 0.27", "Hf 0.07"], "Bader_charges_e": ["S -0.70", "S -0.80", "Pd +0.07", "Hf +2.08"], "charge_correction_eV": 0.8, "nearest_atoms": ["S 0.31 1.31 1.87", "S 1.74 -1.99 2.65", "Pd -1.44 0.78 0.44", "Hf 0.68 -0.87 0.92", "S -1.19 -2.70 0.36", "S 2.41 -0.13 -0.62", "S -3.14 -0.06 -0.88", "Pd 1.89 2.01 0.24", "Pd 1.88 -3.64 0.98", "S -1.59 2.70 -0.95", "Pd -3.77 2.14 -0.35", "S 1.17 4.17 0.68", "S 3.83 -2.90 -0.06", "S -0.32 -4.26 1.46", "Pd 4.51 -0.73 0.23", "S -4.22 -1.13 0.55", "Pd -0.96 4.78 -0.12"], "next_states_found": [{"higher_by_eV": {"HSE06": 0.2}, "net_spin_μB": 1, "structure": "One S lies 1.66 Å outwards and 0.75 Å sideways from a site of S, with 1 Hf at 2.33 Å and 1 Pd at 2.36 Å. From it, that site's other neighbours are 1 S at 3.96 Å. One Pd lies 0.16 Å along the normal and 1.29 Å sideways from a site of Pd, with 4 S at 2.29, 2.32, 2.35 and 2.44 Å, 1 Hf at 2.88 Å and 1 Pd at 2.96 Å. One S lies 0.27 Å inwards and 0.91 Å sideways from a site of S, with 2 Pd at 2.44 and 2.51 Å and 1 Hf at 2.46 Å. From it, that site's other neighbours are 1 S at 3.23 Å. One Hf lies 0.13 Å inwards and 0.54 Å sideways from a site of S, with 4 S at 2.33, 2.39 and 2.46 (×2) Å and 3 Pd at 2.88, 2.93 and 3.26 Å. Of the host's atoms, these have drawn apart: S–S from 2.08 to 3.31 Å. The sheet bends by 0.9 Å across the cell."}]}], "lowest_neutral_shapes_of_the_search": [{"method": "r²SCAN+rVV10, roughly, in the small cell", "above_the_lowest_eV": 0.0, "net_spin_μB": 0, "structure": "One S lies 1.04 Å outwards and 0.68 Å sideways from a site of S, with 2 Pd at 2.31 and 2.39 Å and 1 Hf at 2.42 Å. From it, that site's other neighbours are 1 S at 3.41 Å. One S lies 1.47 Å outwards and 0.92 Å sideways from a site of S, with 1 Hf at 2.30 Å and 1 Pd at 2.36 Å. From it, that site's other neighbours are 1 S at 3.81 Å. One Pd lies 0.38 Å from the sheet's middle plane, in a hollow, with 3 S at 2.29 and 2.31 (×2) Å, 1 Hf at 2.77 Å and 1 Pd at 2.80 Å. One Hf lies 0.19 Å inwards and 0.62 Å sideways from a site of S, with 4 S at 2.30, 2.42 (×2) and 2.68 Å and 4 Pd at 2.77, 2.94, 3.13 and 3.73 Å. A site of Pd is empty, and around it S–S is 3.50 Å, against 3.19 Å in the perfect sheet. The sheet bends by 0.4 Å across the cell."}, {"method": "r²SCAN+rVV10, roughly, in the small cell", "above_the_lowest_eV": 0.86, "net_spin_μB": 0, "structure": "One S lies 1.01 Å outwards and 0.91 Å sideways from a site of S, with 1 S at 2.15 Å, 1 Pd at 2.36 Å and 1 Hf at 2.55 Å. One Pd lies 0.47 Å along the normal and 1.18 Å sideways from a site of Pd, with 4 S at 2.31, 2.33, 2.37 and 2.44 Å, 1 Hf at 2.87 Å and 1 Pd at 2.95 Å. One Hf lies 0.32 Å inwards and 1.21 Å sideways from a site of S, with 5 S at 2.38, 2.48, 2.55 (×2) and 2.65 Å and 2 Pd at 2.82 and 2.87 Å. Those two sites are 2.33 Å apart. Of the host's atoms, these have drawn apart: S–S from 2.10 to 3.35 Å and S–S from 2.10 to 3.55 Å. The sheet bends by 1.0 Å across the cell."}, {"method": "r²SCAN+rVV10, roughly, in the small cell", "above_the_lowest_eV": 1.02, "net_spin_μB": 0, "structure": "One Pd lies 0.56 Å beyond the sheet's outer plane of atoms, in a hollow, with 3 S at 2.30, 2.42 and 2.54 Å, 1 Hf at 2.68 Å and 1 Pd at 2.82 Å. One S lies 1.36 Å outwards and 0.44 Å sideways from a site of S, with 1 Hf at 2.28 Å and 1 Pd at 2.39 Å. From it, that site's other neighbours are 1 S at 3.62 Å. One Hf lies 0.22 Å along the normal and 1.21 Å sideways from a site of Pd, with 4 S at 2.28, 2.45 and 2.62 (×2) Å and 3 Pd at 2.68, 3.08 and 3.31 Å. From it, that site's other neighbours are 1 S at 3.75 Å. Those two sites are 2.33 Å apart. The sheet bends by 0.3 Å across the cell."}, {"method": "r²SCAN+rVV10, roughly, in the small cell", "above_the_lowest_eV": 1.18, "net_spin_μB": 0, "structure": "One S lies 1.10 Å outwards and 0.59 Å sideways from a site of S, with 2 Pd at 2.34 and 2.39 Å and 1 Hf at 2.39 Å. From it, that site's other neighbours are 1 S at 3.61 Å. One S lies 1.38 Å outwards and 0.58 Å sideways from a site of S, with 1 Hf at 2.32 Å and 1 Pd at 2.38 Å. From it, that site's other neighbours are 1 Pd at 3.15 Å and 1 S at 3.56 Å. One Hf lies 0.70 Å beyond the sheet's outer plane of atoms, in a hollow, with 4 S at 2.32, 2.38 (×2) and 2.93 Å and 3 Pd at 2.82, 2.86 and 3.04 Å. Those two sites are 3.19 Å apart, in one plane of atoms. Of the host's atoms, these have drawn together: Pd–S from 3.38 to 2.67 Å. The sheet bends by 0.8 Å across the cell."}], "run_times": ["r²SCAN+rVV10 single point in our DFT code (48 atoms): 17 s on 4 vCPUs (AMD EPYC).", "r²SCAN+rVV10 rough relaxations of the search, up to eight in turn, in our DFT code, 19 runs (49 atoms): 148 to 5,519 s each on 4 vCPUs (AMD EPYC 9755).", "relaxations with a learned potential, and not DFT (49 atoms): 11 s on one shared H100.", "r²SCAN+rVV10 single point in our DFT code, 7 runs (72 to 73 atoms): 18 to 130 s each on 16 vCPUs (AMD EPYC, AMD EPYC 9755, Intel Xeon Platinum 8488C).", "r²SCAN+rVV10 relaxation in our DFT code, 11 runs (73 atoms): 74 to 197 s each on 16 vCPUs (AMD EPYC 9755).", "HSE06 single point in our DFT code (72 atoms): 10 s on one H200.", "HSE06 relaxation in our DFT code, 13 runs (73 atoms): 12 to 23 s each on one H100.", "HSE06 search for a lower electronic state in our DFT code, 5 runs (73 atoms): 24 to 33 s each on one H100.", "r²SCAN+rVV10 search for a lower electronic state in our DFT code, 6 runs (73 atoms): 176 to 316 s each on 16 vCPUs (AMD EPYC 9755, Intel Xeon 6975P-C).", "screened hybrid single point in our DFT code (72 atoms): 20 s on one H100.", "screened hybrid single point with a search for a lower electronic state in our DFT code, 5 runs (73 atoms): 28 to 62 s each on one H100.", "rev-vdW-DF2 single point in our DFT code (72 atoms): 16 s on 16 vCPUs (AMD EPYC).", "rev-vdW-DF2 relaxation with a search for a lower electronic state in our DFT code, 5 runs (73 atoms): 80 to 207 s each on 16 vCPUs (AMD EPYC 9755, Intel Xeon Platinum 8488C).", "r²SCAN+rVV10 spin–orbit single point in our DFT code (72 atoms): 13 s on one H100.", "r²SCAN+rVV10 spin–orbit single point with a search for a lower electronic state in our DFT code, 5 runs (73 atoms): 14 to 25 s each on one H100."]}